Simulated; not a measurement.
{"property": "hyperfine couplings of a paramagnetic defect, as ESR and ENDOR would see them", "host": "wurtzite GaN", "formula": "GaN", "defect": "Mn on a site of Ga next to O on a site of N", "symbol": "Mn_Ga–O_N", "charge": 1, "spin_S": "2", "method": "Every coupling is calculated by DFT, and not measured, in the plane-wave PAW program VASP 6.6.1 (a patched build), with the tensors as in Szász, Hornos, Marsman and Gali (Phys. Rev. B 88, 075202). Each is under its method's name: the screened hybrid HSE06; DD-PBE0, an unscreened hybrid with a share of 1/ε∞ = 0.184 of exact exchange (with ε∞ from r²SCAN in our DFT code); the meta-GGA r²SCAN; or the GGA PBEsol. With less exact exchange a trapped carrier tends to spread further. The cell has 156 sites, on r²SCAN's lattice from our DFT code, with the Γ point alone, a cutoff of 405 eV and the PAW files Ga_d_GW, Mn_pv, N and O. The starting structure and the spin came from an earlier search over sites, shapes and spins, in r²SCAN and HSE06 in our DFT code. HSE06 relaxed it at that spin, aiming at forces under 0.05 eV/Å. Each method was then made self-consistent at that one structure and spin, from HSE06's orbitals. To show the one k-point's error, which is probably smaller in the hybrids, PBEsol was also run on a 2×2×2 Monkhorst–Pack mesh. The contact term includes VASP's perturbative term for the core's polarisation at Mn, N and O, which VASP finds with a GGA's potential in every method. It leaves out the frozen core's polarisation at Ga. No zero-field splitting is given, since this method can't give one for spins on heavier atoms or on separate anions. The calculation is scalar-relativistic, with no spin–orbit coupling, and so has no g shift and no orbital term. It has no vibrations either. Nuclear spins, moments and abundances are from EasySpin's table, after Stone (IAEA INDC(NDS)-0658 and 0650).", "lab_check": "For transition-metal guests' own nuclei, the method missed its check against 28 measured couplings: HSE06's median error in a coupling's size was 39%, with 8 within 30%. DD-PBE0's was 39%, r²SCAN's 51% and PBEsol's 48%. Even the 16 d³ and d⁵ ions of V to Fe, which have little orbital moment, were all too small in size in HSE06, by 30 to 57%. The 5 d⁷ and d⁸ ions of Co, Ni and Cu, whose orbital term is left out, were all too large, by 15 to 216%. For nuclei other than transition-metal guests' own, the method passed its check against 73 measured couplings of 45 centres: HSE06's median error in a coupling's size was 7%, with 65 within 30%. DD-PBE0's was 7%, r²SCAN's 10% and PBEsol's 19%. HSE06's median error in 16 measured quadrupole couplings' sizes was 8%, and 58 of 71 centres had the point group of their source's model. Signs weren't checked, and many of the measured values were read from abstracts or from others' tables. Another 8 measured centres have no finished calculation.", "known_error": "In tests in HSE06 on a few centres, the largest coupling of the atom with the most spin changed by up to 7% in a cell twice as large (5 centres, in SiC, AlN, Si₃N₄ and HfO₂), by up to 3% with a higher cutoff and finer grids (9 centres), and by under 1% when relaxed further (10). In the first two of those tests, weaker couplings changed by up to 11% and 6%. All of those were at the Γ point. For five more centres in smaller cells of InGaZnO₄, In₂O₃ and ZnO, three of them at a mean-value point, the higher cutoff and finer grids changed none by over 4%. In narrower gaps the spin reaches further, and the errors are larger: for Se⁺ in Si, in PBEsol, 512 sites on a mesh changed the nearest Si's coupling by about 20%, and a weaker one by over a factor of two. Each PAW file was tested on a few small radicals or free ions, against all-electron X2C in PySCF in the same functional, with the coupling's operator by our own code. Each isotope below has VASP's error in a for the worst test with s-like spin, and for the worst with pure p or d spin, whose a comes from polarisation alone, where there was such a test. Those errors are percentages of the all-electron HSE06 value, and a positive one lies on the side away from zero. With p or d spin, much of r²SCAN's and PBEsol's difference from HSE06 in a is this error in the core's treatment, so b and the atoms' spins compare the functionals more fairly. The field gradients weren't tested in that way. Quadrupole couplings of B, Zn, Ga, Ge and In may be somewhat off. Searching 61 defects again, with three times the random moves, found a lower state at 7 of their 183 stable charges (4%).", "definitions": "Couplings are for H = S·A·I, with the state's whole spin S, and include the sign of the isotope's magnetic moment. The isotropic part a is the contact term. The axial part b is half of the dipolar principal value of largest size, so an axial tensor has a + 2b along its axis and a − b across it. At g = 2, 28.0 MHz splits a line by 1 mT. Vzz is the electric field gradient's principal value of largest size, and η is |Vxx − Vyy|/|Vzz|. In the methods other than HSE06, b and Vzz are from the principal values whose axes lie nearest to HSE06's. An atom's spin is the net spin, in electrons, of all the space that is nearer to it than to any other atom, so a vacancy's is shared among its neighbours. The parts by angular momentum are those within its PAW sphere, which misses much of a diffuse orbital and can take in some of a neighbour's. Places are in Å from the defect's middle. They and the axes are in the Cartesian frame of the primitive cell below. A small v is a vacancy.", "notes": ["Spin lies in the d shell of Mn. Except in high-spin d⁵ and octahedral d³, the missing orbital term can change its couplings by up to a factor of three, or even their sign."], "structure_in_HSE06": {"in_words": "One Mn lies on a 4-fold site of Ga, with 3 N at 1.93 to 1.94 Å and 1 O at 2.15 Å. One O lies on a 4-fold site of N, with 3 Ga at 1.99 to 2.00 Å and 1 Mn at 2.15 Å. Those two atoms are 2.15 Å apart.", "atoms_as_element_x_y_z_spin": ["Mn 0.89 0.51 0.33 3.88", "O -0.89 -0.51 -0.33 0.07", "N 0.82 0.47 2.25 -0.08", "N 2.42 -0.52 -0.25 0.02", "N 0.76 2.35 -0.26 0.02", "Ga -2.46 0.49 0.36 0.00", "Ga -0.81 -2.38 0.36 0.00", "Ga -0.82 -0.48 -2.33 0.00"]}, "spin_on_all_atoms_by_element": {"HSE06": {"Ga": 0.09, "Mn": 3.88, "N": -0.03, "O": 0.07}, "DD-PBE0": {"Ga": 0.09, "Mn": 3.81, "N": 0.02, "O": 0.08}, "r²SCAN": {"Ga": 0.1, "Mn": 3.77, "N": 0.04, "O": 0.08}, "PBEsol": {"Ga": 0.13, "Mn": 3.6, "N": 0.18, "O": 0.09}, "PBEsol on the mesh": {"Ga": 0.13, "Mn": 3.6, "N": 0.18, "O": 0.09}}, "isotopes": {"⁵⁵Mn": {"I": "5/2", "γ/2π_MHz/T": 10.529, "Q_barn": 0.33, "natural_abundance_percent": 100.0, "tests_on_radicals": {"with pure d spin": {"all_electron_a_in_HSE06_MHz": -291, "VASP's_error_percent": {"HSE06": -9, "r²SCAN": 13, "PBEsol": 0}}}}, "¹⁷O": {"I": "5/2", "γ/2π_MHz/T": -5.774, "Q_barn": -0.0256, "natural_abundance_percent": 0.038, "tests_on_radicals": {"with s-like spin": {"all_electron_a_in_HSE06_MHz": -275, "VASP's_error_percent": {"HSE06": 3, "r²SCAN": 15, "PBEsol": 6}}, "with pure p spin": {"all_electron_a_in_HSE06_MHz": -58.8, "VASP's_error_percent": {"HSE06": 5, "r²SCAN": 69, "PBEsol": 19}}, "VASP's_error_in_b_in_HSE06_percent": 2}}, "⁶⁹Ga": {"I": "3/2", "γ/2π_MHz/T": 10.248, "Q_barn": 0.171, "natural_abundance_percent": 60.108, "tests_on_radicals": {"with s-like spin": {"all_electron_a_in_HSE06_MHz": 1783, "VASP's_error_percent": {"HSE06": -1, "r²SCAN": -3, "PBEsol": 0}}, "with pure p spin": {"all_electron_a_in_HSE06_MHz": -310, "VASP's_error_percent": {"HSE06": 22, "r²SCAN": 31, "PBEsol": 5}}, "VASP's_error_in_b_in_HSE06_percent": -2}}, "¹⁴N": {"I": "1", "γ/2π_MHz/T": 3.078, "Q_barn": 0.02044, "natural_abundance_percent": 99.632, "tests_on_radicals": {"with s-like spin": {"all_electron_a_in_HSE06_MHz": 127, "VASP's_error_percent": {"HSE06": 2, "r²SCAN": 13, "PBEsol": 5}}, "with pure p spin": {"all_electron_a_in_HSE06_MHz": 26.2, "VASP's_error_percent": {"HSE06": 6, "r²SCAN": 67, "PBEsol": 22}}, "VASP's_error_in_b_in_HSE06_percent": 3}}}, "about_the_shells": "No symmetry was imposed on the runs. The approximate point group has those of the crystal's operations that keep the nearby atoms within 0.07 Å (0.2 Å in a flexible network, if its bonds match), and the main spins and their couplings within 15%, in HSE06 or on a mesh if one was run. Spins and tensors are averaged over it, since the supercell and its k-point often have less symmetry than the defect. Where they split like nuclei by more than that, the group found is too low. A shell is the nuclei of one element that lie about as far from the defect's middle and whose principal values match within about 5% of the largest, by symmetry or by chance. Its values are their mean, and its place, neighbours and axis are those of one of them. Only the defect's own atoms, those with the most spin and the most strongly coupled are given, and none that lies nearly as close to the defect's image in the next cell. The values are for one frozen structure, whose spin can be gathered on fewer atoms than ESR finds. A real centre that hops or tunnels between like distortions shows their average, and one on another of the host's sites may differ.", "approximate_point_group": "Cs", "shells": [{"nucleus": "⁵⁵Mn", "count": 1, "role": "the defect's own and the one with the most spin in HSE06", "place_Å": "0.89 0.51 0.33", "neighbours": "3 N at 1.93 to 1.94 Å and 1 O at 2.15 Å", "spin_on_each_atom": {"HSE06": 3.877, "DD-PBE0": 3.814, "r²SCAN": 3.773, "PBEsol": 3.601, "PBEsol on the mesh": 3.598}, "spin_in_its_sphere_in_HSE06": {"s": 0.034, "p": 0.042, "d": 3.708}, "isotropic_a_MHz": {"HSE06": -67.7, "DD-PBE0": -65.2, "r²SCAN": -39.4, "PBEsol": -52.8, "PBEsol on the mesh": -53.2}, "core's_part_of_a_in_HSE06_MHz": -239, "axial_b_MHz": {"HSE06": 22.2, "DD-PBE0": 22.4, "r²SCAN": 20.9, "PBEsol": 22.0, "PBEsol on the mesh": 22.2}, "principal_values_in_HSE06_MHz": [-107, -72.2, -23.4], "axis_of_b_in_HSE06": "0.87 0.50 0.04", "quadrupole_coupling_eQVzz/h_MHz": {"HSE06": 68.5, "DD-PBE0": 66.6, "r²SCAN": 63.4, "PBEsol": 59.4, "PBEsol on the mesh": 59.9}, "η_in_HSE06": 0.5}, {"nucleus": "¹⁷O", "count": 1, "role": "the defect's own", "place_Å": "-0.89 -0.51 -0.33", "from_the_nearest_atom_with_the_most_spin_Å": 2.15, "neighbours": "3 Ga at 1.99 to 2.00 Å and 1 Mn at 2.15 Å", "spin_on_each_atom": {"HSE06": 0.072, "DD-PBE0": 0.076, "r²SCAN": 0.082, "PBEsol": 0.092, "PBEsol on the mesh": 0.091}, "spin_in_its_sphere_in_HSE06": {"s": 0.005, "p": 0.041}, "isotropic_a_MHz": {"HSE06": -12.1, "DD-PBE0": -12.3, "r²SCAN": -14.9, "PBEsol": -13.2, "PBEsol on the mesh": -12.9}, "core's_part_of_a_in_HSE06_MHz": 1.69, "axial_b_MHz": {"HSE06": -1.84, "DD-PBE0": -1.88, "r²SCAN": -1.99, "PBEsol": -1.95, "PBEsol on the mesh": -1.97}, "principal_values_in_HSE06_MHz": [-15.8, -10.8, -9.76], "axis_of_b_in_HSE06": "0.82 0.47 0.32", "quadrupole_coupling_eQVzz/h_MHz": {"HSE06": 2.36, "DD-PBE0": 2.32, "r²SCAN": 2.27, "PBEsol": 2.15, "PBEsol on the mesh": 2.15}, "η_in_HSE06": 0.07}, {"nucleus": "⁶⁹Ga", "count": 2, "place_Å": "2.41 -0.47 2.94", "from_the_nearest_atom_with_the_most_spin_Å": 3.18, "neighbours": "4 N at 1.94 to 1.97 Å", "spin_on_each_atom": {"HSE06": 0.009, "DD-PBE0": 0.01, "r²SCAN": 0.011, "PBEsol": 0.013, "PBEsol on the mesh": 0.013}, "spin_in_its_sphere_in_HSE06": {"s": 0.004, "p": 0.007}, "isotropic_a_MHz": {"HSE06": 16.8, "DD-PBE0": 17.1, "r²SCAN": 19.9, "PBEsol": 19.8, "PBEsol on the mesh": 20.7}, "axial_b_MHz": {"HSE06": 1.21, "DD-PBE0": 1.26, "r²SCAN": 1.31, "PBEsol": 1.47, "PBEsol on the mesh": 1.46}, "principal_values_in_HSE06_MHz": [19.2, 15.7, 15.4], "axis_of_b_in_HSE06": "0.76 -0.47 0.45", "quadrupole_coupling_eQVzz/h_MHz": {"HSE06": 8.12, "DD-PBE0": 8.06, "r²SCAN": 7.75, "PBEsol": 7.86, "PBEsol on the mesh": 7.89}, "η_in_HSE06": 0.67}, {"nucleus": "⁶⁹Ga", "count": 2, "place_Å": "2.40 -2.34 0.37", "from_the_nearest_atom_with_the_most_spin_Å": 3.23, "neighbours": "4 N at 1.93 to 1.95 Å", "spin_on_each_atom": {"HSE06": 0.012, "DD-PBE0": 0.013, "r²SCAN": 0.014, "PBEsol": 0.017, "PBEsol on the mesh": 0.016}, "spin_in_its_sphere_in_HSE06": {"s": 0.003, "p": 0.006, "d": 0.003}, "isotropic_a_MHz": {"HSE06": 15.4, "DD-PBE0": 16.2, "r²SCAN": 18.6, "PBEsol": 20.1, "PBEsol on the mesh": 20.7}, "axial_b_MHz": {"HSE06": 1.12, "DD-PBE0": 1.16, "r²SCAN": 1.21, "PBEsol": 1.31, "PBEsol on the mesh": 1.3}, "principal_values_in_HSE06_MHz": [17.6, 14.6, 13.8], "axis_of_b_in_HSE06": "-0.01 0.94 -0.34", "quadrupole_coupling_eQVzz/h_MHz": {"HSE06": -3.79, "DD-PBE0": -3.81, "r²SCAN": -3.75, "PBEsol": -3.88, "PBEsol on the mesh": -3.81}, "η_in_HSE06": 0.36}, {"nucleus": "⁶⁹Ga", "count": 1, "place_Å": "-0.79 -0.46 2.92", "from_the_nearest_atom_with_the_most_spin_Å": 3.24, "neighbours": "4 N at 1.94 to 1.98 Å", "spin_on_each_atom": {"HSE06": 0.007, "DD-PBE0": 0.007, "r²SCAN": 0.009, "PBEsol": 0.011, "PBEsol on the mesh": 0.01}, "spin_in_its_sphere_in_HSE06": {"s": 0.003, "p": 0.005}, "isotropic_a_MHz": {"HSE06": 15.2, "DD-PBE0": 15.6, "r²SCAN": 18.7, "PBEsol": 18.0, "PBEsol on the mesh": 18.1}, "axial_b_MHz": {"HSE06": 0.88, "DD-PBE0": 0.94, "r²SCAN": 1.01, "PBEsol": 1.2, "PBEsol on the mesh": 1.17}, "principal_values_in_HSE06_MHz": [17.0, 14.4, 14.3], "axis_of_b_in_HSE06": "0.69 0.40 -0.60", "quadrupole_coupling_eQVzz/h_MHz": {"HSE06": 8.73, "DD-PBE0": 8.68, "r²SCAN": 8.41, "PBEsol": 8.57, "PBEsol on the mesh": 8.66}, "η_in_HSE06": 0.12}, {"nucleus": "⁶⁹Ga", "count": 2, "place_Å": "4.00 0.45 0.36", "from_the_nearest_atom_with_the_most_spin_Å": 3.11, "neighbours": "4 N at 1.94 to 1.95 Å", "spin_on_each_atom": {"HSE06": 0.01, "DD-PBE0": 0.011, "r²SCAN": 0.012, "PBEsol": 0.015, "PBEsol on the mesh": 0.015}, "spin_in_its_sphere_in_HSE06": {"s": 0.003, "p": 0.005, "d": 0.002}, "isotropic_a_MHz": {"HSE06": 13.7, "DD-PBE0": 14.4, "r²SCAN": 16.4, "PBEsol": 17.5, "PBEsol on the mesh": 18.0}, "axial_b_MHz": {"HSE06": 1.03, "DD-PBE0": 1.08, "r²SCAN": 1.09, "PBEsol": 1.25, "PBEsol on the mesh": 1.25}, "principal_values_in_HSE06_MHz": [15.8, 13.1, 12.2], "axis_of_b_in_HSE06": "0.91 0.36 0.20", "quadrupole_coupling_eQVzz/h_MHz": {"HSE06": 4.8, "DD-PBE0": 4.9, "r²SCAN": 4.87, "PBEsol": 5.23, "PBEsol on the mesh": 5.14}, "η_in_HSE06": 0.87}, {"nucleus": "⁶⁹Ga", "count": 2, "place_Å": "2.39 -0.48 -2.23", "from_the_nearest_atom_with_the_most_spin_Å": 3.13, "neighbours": "4 N at 1.94 to 1.98 Å", "spin_on_each_atom": {"HSE06": 0.002, "DD-PBE0": 0.003, "r²SCAN": 0.003, "PBEsol": 0.005, "PBEsol on the mesh": 0.005}, "spin_in_its_sphere_in_HSE06": {"s": 0.002}, "isotropic_a_MHz": {"HSE06": 8.95, "DD-PBE0": 9.24, "r²SCAN": 11.0, "PBEsol": 10.7, "PBEsol on the mesh": 10.4}, "axial_b_MHz": {"HSE06": 0.64, "DD-PBE0": 0.65, "r²SCAN": 0.64, "PBEsol": 0.69, "PBEsol on the mesh": 0.7}, "principal_values_in_HSE06_MHz": [10.2, 8.46, 8.16], "axis_of_b_in_HSE06": "-0.57 0.34 0.75", "quadrupole_coupling_eQVzz/h_MHz": {"HSE06": 10.3, "DD-PBE0": 10.4, "r²SCAN": 10.3, "PBEsol": 10.4, "PBEsol on the mesh": 10.4}, "η_in_HSE06": 0.55}, {"nucleus": "¹⁴N", "count": 1, "place_Å": "0.82 0.47 2.25", "from_the_nearest_atom_with_the_most_spin_Å": 1.93, "neighbours": "1 Mn at 1.93 Å and 3 Ga at 1.97 to 1.98 Å", "spin_on_each_atom": {"HSE06": -0.081, "DD-PBE0": -0.06, "r²SCAN": -0.047, "PBEsol": 0.001, "PBEsol on the mesh": -0.001}, "spin_in_its_sphere_in_HSE06": {"s": -0.007, "p": -0.079}, "isotropic_a_MHz": {"HSE06": -3.33, "DD-PBE0": -2.83, "r²SCAN": -2.0, "PBEsol": -1.9, "PBEsol on the mesh": -1.87}, "core's_part_of_a_in_HSE06_MHz": 1.35, "axial_b_MHz": {"HSE06": -1.7, "DD-PBE0": -1.53, "r²SCAN": -1.43, "PBEsol": -1.06, "PBEsol on the mesh": -1.07}, "principal_values_in_HSE06_MHz": [-6.73, -1.69, -1.56], "axis_of_b_in_HSE06": "-0.13 -0.07 0.99", "quadrupole_coupling_eQVzz/h_MHz": {"HSE06": 1.05, "DD-PBE0": 0.98, "r²SCAN": 0.91, "PBEsol": 0.75, "PBEsol on the mesh": 0.75}, "η_in_HSE06": 0.02}], "agreement_between_methods": {"about": "Each is against HSE06. The overlap is 1 − Σ|s − s′|/Σ(|s| + |s′|) over all atoms, and is 1 where their spins are the same. The counts and the mean are over the shells above that have a principal value of 5 MHz or more in HSE06, and the mean is of the changes' sizes, in the principal value whose axis lies nearest to that of HSE06's largest.", "DD-PBE0": {"overlap_of_the_atoms'_spins": 0.99, "shells_with_the_same_sign_of_a": "8 of 8", "same_strongest_shell": true, "mean_change_in_the_largest_principal_value_percent": 5}, "r²SCAN": {"overlap_of_the_atoms'_spins": 0.97, "shells_with_the_same_sign_of_a": "8 of 8", "same_strongest_shell": true, "mean_change_in_the_largest_principal_value_percent": 22}, "PBEsol": {"overlap_of_the_atoms'_spins": 0.93, "shells_with_the_same_sign_of_a": "8 of 8", "same_strongest_shell": true, "mean_change_in_the_largest_principal_value_percent": 22}}, "host_crystal": {"space_group": "P6_3mc", "primitive_cell_Å": ["3.1839 0.0000 0.0000", "-1.5920 2.7574 0.0000", "0.0000 0.0000 5.1846"], "supercell_matrix": [[3, -1, 1], [-2, -3, 2], [1, -2, -2]], "nearest_image_Å": 12.6}, "run_times": ["a rough start in PBEsol or PBEsol+U, an HSE06 relaxation, and the couplings in HSE06 and then in the three other methods, and in PBEsol on a mesh, in VASP (156 atoms): 8,006 s on 32 vCPUs (Intel Xeon)."]}